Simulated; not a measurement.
{"formula": "SrInGa", "space_group": "Imm2", "property": "optical response and colour of a metal", "method": {"name": "r²SCAN", "program": "dft", "known_error": "In our tests on 21 metals, its reflectance near 633 nm missed the measured one by 4 percentage points in the median, but by 19 to 28 in copper, TiN and AuAl₂, and in an earlier test by 38 in VN."}, "notes": ["The spectrum is that of independent particles, without local fields or spin–orbit coupling. The free electrons' damping isn't calculated, but taken as 0.1 eV. The transitions between bands are smeared by 0.1 eV, and their lifetimes, which would smooth peaks and dips, are left out.", "A reflectance is a flat surface's at normal incidence, and the colour is that of its mirror reflection in daylight. They and ε are means over polarisations. The film is free-standing and has that mean ε, and the sunlight is AM1.5G. The sphere is far smaller than the wavelength, and a value for a range is a mean over photon energy.", "The lowest plasmon is taken as the first energy at which ε₁ rises through zero with an ε₂ under 2, or under 5 if that zero is sharp. The strongest peak of energy loss can lie far higher. Over 8 eV ε₁ often grazes zero, so the plasmon can be many eV wide, and another zero could have counted. Its energy hasn't been tested against measurement."], "structure": {"cell": {"a": 4.931, "b": 7.996, "c": 8.134}, "sites": [["Sr", "2a", 0, 0, 0], ["Sr", "2b", 0, 0.5, 0.0876], ["In", "4d", 0, 0.1939, 0.3855], ["Ga", "4d", 0, 0.3262, 0.7079]], "relaxed_in": "r²SCAN", "starting_structure": "a calculated one from the Alexandria database"}, "values": {"unscreened_plasma_energy_of_free_electrons_eV": 2.6, "least_unscreened_plasma_energy_over_polarisations_eV": 2.27, "polarisation_of_plasmon_and_onset": "along a", "lowest_plasmon_eV": 11.57, "interband_onset_eV": null, "reflectance_percent": {"450 nm": 63, "550 nm": 62, "633 nm": 56, "650 nm": 56}, "permittivity_at_633_nm": {"ε1": 8.7, "ε2": 29}, "interband_ε2": {"0.5 eV": 31, "0.75 eV": 27, "1 eV": 28, "1.25 eV": 29, "1.5 eV": 28, "2 eV": 29, "3 eV": 17, "5 eV": 3.9}, "colour_CIELAB": {"L*": 82, "a*": -4, "b*": -2, "C*": 4}, "sunlight_absorbed_by_an_opaque_piece_percent": 42, "daylight_through_a_10_nm_film_percent": 13, "width_of_hyperbolic_range_eV": 0.0, "absorption_of_a_small_sphere_in_water_um2_per_um3": {"400 to 700 nm": 10, "700 to 1350 nm": 3.8}, "mean_interband_ε2_from_800_to_2500_nm": 28}, "ground_state": {"method": "r²SCAN", "program": "dft", "energy_above_hull_meV_per_atom": 56, "magnetic_order": "none"}, "notes_on_the_results": {"notes": ["The free electrons' plasma energy is 2.60 eV (3.1 along a, 2.3 along b and 2.3 along c). The plasmon is given for light polarised along a, where the crystal conducts best. That polarisation's ε₁ first rises through zero at 0.41 eV, but with an ε₂ of 60 that is too damped to count as a plasmon. The lowest zero that is sharp, or has little loss, is the plasmon at 11.57 eV.", "Up to 8 eV, the mean ε₂ of the transitions between bands has local peaks of 32 at 0.6 eV, 30 at 1.2 eV and 34 at 2.2 eV. For light polarised along a, the ε₂ of the transitions between bands is already over 1 at 0.3 eV, the lowest energy that is looked at, so no onset is given. A clear window, in which it stays under 1 just above the plasmon, is looked for only where the plasmon lies under 5 eV.", "The absorption of a small sphere of it in water has no strong, clear peak between 0.5 and 5 eV, but rises to 135 μm² per μm³ by 5 eV. The sphere's plasmon needs ε₁ near −3.5 and a small ε₂.", "From 0.60 eV to 0.82 eV, ε₁ is negative for one polarisation and positive for another, and that is the widest of several such stretches. But to count as hyperbolic it has to be larger in size than ε₂ in both, and no such range is 0.05 eV wide. Within that stretch it comes nearest at 0.72 eV, where ε is −1.9 + 45i along a, 20 + 14i along b and 22 + 31i along c."]}, "run_times": {"this_property": ["r²SCAN single point with independent-particle optics (6 atoms, 360 k-points, 92 bands, k·p interpolation between the k-points): 79 s on 4 vCPUs (AMD EPYC)."]}}